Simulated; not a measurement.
{"material": "amorphous SiO₂/largely crystalline HfO₂ with an oxide layer of 50% Dy and 50% Sm", "family": "dipole layers between amorphous silica and largely crystalline hafnia", "design": {"dopant": "Dy", "codopant": "Sm", "share": 50}, "added_cations_1e14_per_cm2": {"Dy": 3.63, "Sm": 3.63}, "method": "Learned potentials made this structure. NEP89 quenched the two films, and PET-MAD relaxed them, and then, with every mass set to 25 u, melted the middle of the stack at 5000 K, held it at 3200 K for 4.5 ps, cooled it to 1400 K in 9 ps and then to 100 K, and relaxed it. r²SCAN in our DFT code at 500 eV (PAW, Γ point, dipole correction) then relaxed it for up to 12 steps, towards 0.12 eV/Å. Atoms tagged 0 stayed where the potentials put them, and those tagged 2 moved as one body. The undoped stacks' and crystalline oxides' values were calculated beforehand in our DFT code, with the same PAW files. A threshold shift is the vacuum step of a blank, which is the same stack with a layer of HfO₂, less this stack's. The learned potential is poor for open 4f shells, so it melted Y in place of Dy, and only the DFT relaxation tells the two apart. There Dy is trivalent, with its 4f electrons held in the core, so their levels are left out of the gap. The learned potential is poor for open 4f shells, so it melted Y in place of Sm, and only the DFT relaxation tells the two apart. There Sm is trivalent, with its 4f electrons held in the core, so their levels are left out of the gap.", "check_against_measurements": "This method missed its check: for six elements, differences between mean shifts were 0.32 V off, where 0.25 was allowed and predicting no change gives 0.44. That supports a large change's direction, and not its size. The other quantities are unchecked. Measured with Dy alone, in other stacks: about −0.25 V from a 1 nm cap, of which an unknown share reached the interface (Van Elshocht et al., Journal of Vacuum Science and Technology B 27, 209, 2009). No measured shift was compared for Sm.", "limits": "There is no silicon channel, gate metal or fixed charge, and the layer was put at the interface by hand. The potentials have no explicit long-range electrostatics. PET-MAD's energies favour large dipoles more than r²SCAN's do, so it probably exaggerates differences between layers. The slab's free faces can set its gap. The melt's height is fixed by an assumed volume for each oxide, which the added thickness mostly repeats.", "note": "This is one small glass. Its step scatters from glass to glass by 0.6 to 1.2 V, depending on the layer, so only the mean of many is a prediction. A state's shares are as our DFT code divides it among the atoms, and another division would give other shares.", "caution": "Some of these results are doubtful; see the notes after them.", "zero_of_the_shifts": "The blank only adds HfO₂ to HfO₂, which should shift nothing, yet its vacuum step lies 0.26 ± 0.05 V from that of the stack with no layer, for an unknown cause. So the zero of these shifts is unsure by about that much, and those from the blank were mostly more negative than the measured ones.", "threshold_shift_of_all_cells_V": {"mean": -0.524, "standard_error": 0.077, "cells": 128, "mean_from_the_stack_with_no_layer": -0.259}, "r2SCAN": {"vacuum_step_hafnia_less_silica_eV": -0.279, "slab_gap_eV": 4.002, "highest_filled_state_shares": {"O": 0.95, "Si": 0.0, "Hf": 0.04, "Dy": 0.0, "Sm": 0.0}, "lowest_empty_state_shares": {"O": 0.65, "Si": 0.07, "Hf": 0.11, "Dy": 0.06, "Sm": 0.11}, "threshold_shift_V": -1.103, "largest_force_left_eV_per_angstrom": 0.081, "dopants": {"Dy": {"effective_coordination_number": 5.34, "oxygen_bond_angstrom": 2.238, "share_of_its_oxygens_on_Si": 0.19, "share_of_its_oxygens_on_Hf": 0.76}, "Sm": {"effective_coordination_number": 5.32, "oxygen_bond_angstrom": 2.309, "share_of_its_oxygens_on_Si": 0.35, "share_of_its_oxygens_on_Hf": 0.59}}, "Si_O_Si_bridges": 44, "oxygens_on_one_Si": 8, "O_O_bonds": 0}, "structure_from_the_learned_potentials": {"cell_angstrom": [10.5, 10.5, 29.0], "elements": "O O O O O O O O Si O Si O O O Si O Si O O Si O Si O O Si Si Si O O O Si O O O Si O Si O O O Si O O O O O O O O Si Si Si Si O Si O O O O Si O O Si O Si O Si O O O Si Si Hf O O Hf Hf O O O O Hf O O O O O Hf O Hf O O O O Hf O O Hf O Hf O Hf O O O O O O Hf O O O O Hf Hf Hf O Hf O O Hf O O O Hf O Hf O O O Hf Hf O O Hf O Hf O O O Hf O Hf O Dy O Sm Sm Dy O O O O O O O O O Dy Sm O Dy O Sm", "tags": "00101010110110110010100000011110010101010110100010100010111100111010101121212222121221211112112121121212221122221211212211212212212211211112121111111111111111111111", "positions_angstrom": [[5.346, 7.885, 5.365], [6.791, 5.822, 5.766], [7.612, 10.44, 14.343], [0.037, 2.566, 6.581], [8.354, 2.242, 10.123], [3.437, 4.273, 8.0], [1.022, 6.18, 11.5], [1.665, 0.792, 5.613], [3.803, 8.954, 11.043], [6.281, 0.716, 10.049], [1.586, 2.216, 6.375], [7.107, 4.989, 9.608], [0.778, 0.85, 11.025], [2.336, 8.826, 7.111], [7.769, 0.872, 9.416], [1.746, 3.122, 9.943], [7.77, 0.373, 6.214], [4.191, 5.452, 5.741], [5.258, 4.782, 11.652], [1.474, 7.513, 7.588], [5.152, 1.895, 12.165], [8.383, 5.905, 6.035], [7.542, 0.557, 7.809], [5.347, 9.317, 7.561], [9.937, 8.491, 5.825], [5.214, 8.133, 8.676], [2.143, 9.734, 5.75], [2.134, 2.888, 12.53], [5.049, 8.38, 11.915], [3.91, 8.318, 9.564], [10.129, 10.167, 11.061], [5.153, 6.782, 7.761], [8.458, 3.424, 7.9], [2.402, 8.421, 11.611], [2.932, 2.97, 8.815], [3.868, 0.058, 10.921], [5.375, 6.476, 6.164], [7.462, 9.167, 12.008], [8.534, 5.994, 7.66], [3.828, 9.855, 14.364], [9.028, 3.075, 6.402], [6.689, 5.805, 18.385], [9.605, 4.579, 9.927], [8.937, 9.77, 5.914], [7.844, 4.096, 11.928], [9.098, 7.178, 5.288], [3.725, 9.862, 5.309], [1.899, 6.135, 6.808], [8.913, 10.373, 10.006], [8.52, 4.809, 8.77], [6.534, 8.048, 11.319], [2.922, 4.879, 6.569], [5.168, 9.394, 5.933], [10.449, 7.977, 7.279], [8.366, 9.484, 13.296], [0.84, 8.941, 5.046], [6.48, 8.178, 9.698], [10.282, 3.114, 11.867], [9.736, 10.142, 12.684], [1.192, 2.423, 11.308], [6.382, 10.398, 5.5], [2.355, 1.893, 7.761], [1.254, 7.547, 10.743], [4.205, 2.346, 9.638], [9.826, 7.128, 14.788], [8.192, 1.866, 5.706], [4.902, 1.308, 10.678], [2.261, 3.598, 5.777], [1.586, 7.25, 9.176], [8.988, 4.465, 5.55], [8.975, 3.463, 10.969], [6.74, 5.103, 11.211], [3.882, 2.375, 23.529], [9.232, 7.69, 19.922], [2.593, 4.128, 23.899], [0.039, 7.682, 18.372], [1.217, 4.127, 22.429], [0.094, 9.377, 22.132], [7.874, 5.87, 21.938], [7.869, 9.372, 21.938], [6.71, 4.135, 20.31], [3.879, 9.375, 23.53], [8.603, 8.145, 14.216], [5.348, 5.876, 22.131], [5.033, 7.625, 23.95], [1.61, 6.26, 18.136], [2.621, 9.375, 21.946], [4.413, 8.948, 16.121], [1.46, 7.578, 20.312], [5.487, 4.095, 18.654], [6.762, 0.628, 20.274], [7.839, 7.624, 23.89], [4.354, 2.486, 14.847], [9.631, 5.58, 14.483], [1.216, 7.628, 22.431], [6.726, 7.579, 20.301], [2.588, 0.625, 23.901], [2.765, 9.341, 19.794], [9.257, 0.656, 19.971], [3.884, 5.875, 23.527], [3.944, 0.587, 19.885], [6.468, 4.127, 22.424], [5.917, 7.736, 16.403], [10.279, 7.628, 23.954], [5.035, 4.126, 23.952], [2.591, 7.628, 23.902], [4.166, 2.524, 18.004], [1.438, 4.22, 20.158], [9.127, 9.375, 23.522], [2.624, 5.879, 21.946], [0.097, 2.378, 22.133], [5.343, 9.378, 22.134], [4.143, 9.195, 18.065], [9.129, 2.376, 23.522], [5.589, 7.525, 18.618], [0.209, 4.095, 18.455], [5.03, 0.627, 23.954], [2.897, 2.315, 19.836], [7.837, 0.628, 23.887], [10.278, 0.626, 23.951], [2.66, 5.842, 16.38], [1.418, 9.212, 18.322], [7.84, 4.129, 23.9], [9.574, 5.792, 18.273], [6.46, 0.627, 22.422], [7.871, 2.384, 21.939], [8.142, 9.479, 19.863], [0.1, 5.878, 22.138], [10.282, 4.125, 23.953], [9.52, 2.537, 18.124], [1.214, 0.627, 22.429], [9.129, 5.874, 23.525], [6.77, 2.541, 18.303], [2.821, 5.119, 14.438], [6.463, 7.627, 22.421], [4.02, 7.501, 19.9], [2.759, 5.908, 19.832], [1.419, 4.238, 16.586], [1.506, 0.588, 20.28], [2.622, 2.373, 21.947], [8.182, 5.83, 19.834], [5.345, 2.378, 22.133], [8.178, 2.397, 19.785], [4.147, 5.64, 17.748], [1.696, 9.398, 14.573], [7.111, 6.615, 11.716], [5.449, 0.803, 14.133], [4.069, 3.739, 13.088], [0.861, 5.124, 13.288], [6.77, 9.223, 18.372], [9.863, 7.68, 16.32], [9.245, 9.447, 17.983], [0.685, 7.53, 14.007], [2.716, 7.818, 15.874], [5.753, 0.016, 16.214], [9.263, 4.11, 20.098], [3.994, 4.17, 20.012], [1.465, 0.547, 15.958], [0.252, 0.621, 18.314], [2.622, 2.358, 16.299], [1.616, 2.361, 18.321], [5.528, 0.692, 18.408], [0.077, 8.668, 10.726], [7.748, 9.09, 16.344]]}, "structure_after_r2SCAN": {"cell_angstrom": [10.5, 10.5, 29.0], "elements": "O O O O O O O O Si O Si O O O Si O Si O O Si O Si O O Si Si Si O O O Si O O O Si O Si O O O Si O O O O O O O O Si Si Si Si O Si O O O O Si O O Si O Si O Si O O O Si Si Hf O O Hf Hf O O O O Hf O O O O O Hf O Hf O O O O Hf O O Hf O Hf O Hf O O O O O O Hf O O O O Hf Hf Hf O Hf O O Hf O O O Hf O Hf O O O Hf Hf O O Hf O Hf O O O Hf O Hf O Dy O Sm Sm Dy O O O O O O O O O Dy Sm O Dy O Sm", "tags": "00101010110110110010100000011110010101010110100010100010111100111010101121212222121221211112112121121212221122221211212211212212212211211112121111111111111111111111", "positions_angstrom": [[5.346, 7.885, 5.365], [6.791, 5.822, 5.766], [7.711, 10.353, 14.336], [0.037, 2.566, 6.581], [8.292, 2.199, 10.119], [3.437, 4.273, 8.0], [1.081, 6.077, 11.429], [1.665, 0.792, 5.613], [3.808, 8.918, 11.064], [6.25, 0.616, 9.983], [1.586, 2.216, 6.375], [7.12, 5.007, 9.59], [0.789, 0.769, 10.912], [2.336, 8.826, 7.111], [7.753, 0.819, 9.413], [1.741, 3.105, 9.932], [7.77, 0.373, 6.214], [4.191, 5.452, 5.741], [5.286, 4.918, 11.593], [1.474, 7.513, 7.588], [5.267, 1.935, 12.054], [8.383, 5.905, 6.035], [7.542, 0.557, 7.809], [5.347, 9.317, 7.561], [9.937, 8.491, 5.825], [5.214, 8.133, 8.676], [2.143, 9.734, 5.75], [2.123, 2.729, 12.494], [5.05, 8.277, 11.897], [3.912, 8.352, 9.557], [10.148, 10.086, 10.991], [5.153, 6.782, 7.761], [8.458, 3.424, 7.9], [2.393, 8.378, 11.609], [2.932, 2.97, 8.815], [3.901, 0.03, 11.019], [5.375, 6.476, 6.164], [7.4, 9.232, 11.982], [8.534, 5.994, 7.66], [3.73, 9.671, 14.234], [9.028, 3.075, 6.402], [6.539, 5.538, 18.225], [9.608, 4.527, 9.911], [8.937, 9.77, 5.914], [7.862, 4.1, 11.895], [9.098, 7.178, 5.288], [3.725, 9.862, 5.309], [1.899, 6.135, 6.808], [8.913, 10.322, 9.971], [8.52, 4.809, 8.77], [6.554, 8.038, 11.299], [2.922, 4.879, 6.569], [5.168, 9.394, 5.933], [10.449, 7.977, 7.279], [8.397, 9.422, 13.238], [0.84, 8.941, 5.046], [6.486, 8.162, 9.681], [10.266, 3.01, 11.813], [9.776, 10.046, 12.614], [1.185, 2.331, 11.26], [6.382, 10.398, 5.5], [2.355, 1.893, 7.761], [1.273, 7.473, 10.724], [4.194, 2.296, 9.604], [9.718, 6.913, 14.648], [8.192, 1.866, 5.706], [4.918, 1.274, 10.64], [2.261, 3.598, 5.777], [1.632, 7.226, 9.157], [8.988, 4.465, 5.55], [8.958, 3.412, 10.941], [6.788, 5.144, 11.194], [3.728, 2.098, 23.38], [9.073, 7.411, 19.834], [2.439, 3.852, 23.75], [-0.096, 7.415, 18.311], [1.062, 3.85, 22.28], [-0.06, 9.101, 21.984], [7.72, 5.594, 21.79], [7.714, 9.096, 21.789], [6.558, 3.862, 20.151], [3.725, 9.098, 23.381], [8.586, 7.997, 14.016], [5.193, 5.6, 21.982], [4.879, 7.349, 23.801], [1.473, 6.011, 18.023], [2.466, 9.099, 21.798], [4.303, 8.719, 15.984], [1.291, 7.303, 20.164], [5.339, 3.822, 18.493], [6.62, 0.365, 20.124], [7.684, 7.347, 23.742], [4.365, 2.352, 14.758], [9.466, 5.386, 14.292], [1.062, 7.352, 22.282], [6.562, 7.284, 20.155], [2.434, 0.349, 23.752], [2.631, 9.079, 19.649], [9.116, 0.397, 19.831], [3.73, 5.598, 23.378], [3.794, 0.319, 19.751], [6.314, 3.85, 22.275], [5.764, 7.47, 16.247], [10.125, 7.351, 23.805], [4.881, 3.849, 23.803], [2.436, 7.352, 23.754], [4.012, 2.239, 17.879], [1.284, 3.951, 20.01], [8.973, 9.098, 23.373], [2.47, 5.602, 21.797], [-0.057, 2.101, 21.984], [5.189, 9.101, 21.985], [4.013, 8.944, 17.924], [8.975, 2.1, 23.374], [5.444, 7.255, 18.475], [0.036, 3.815, 18.31], [4.876, 0.35, 23.805], [2.743, 2.05, 19.682], [7.683, 0.352, 23.738], [10.123, 0.35, 23.802], [2.484, 5.659, 16.286], [1.295, 8.943, 18.188], [7.686, 3.852, 23.751], [9.429, 5.545, 18.149], [6.306, 0.351, 22.273], [7.717, 2.108, 21.79], [8.004, 9.218, 19.743], [-0.054, 5.602, 21.989], [10.128, 3.848, 23.804], [9.359, 2.26, 17.969], [1.06, 0.35, 22.28], [8.975, 5.598, 23.376], [6.621, 2.276, 18.147], [2.679, 4.962, 14.362], [6.309, 7.35, 22.272], [3.858, 7.221, 19.73], [2.605, 5.623, 19.714], [1.193, 4.053, 16.414], [1.357, 0.33, 20.113], [2.468, 2.097, 21.798], [8.021, 5.558, 19.694], [5.19, 2.101, 21.985], [8.023, 2.125, 19.637], [4.001, 5.346, 17.556], [1.621, 9.172, 14.402], [7.238, 6.646, 11.684], [5.45, 0.632, 14.004], [4.098, 3.738, 13.034], [0.774, 4.978, 13.205], [6.628, 8.949, 18.263], [9.728, 7.413, 16.186], [9.148, 9.151, 17.918], [0.616, 7.263, 13.908], [2.601, 7.623, 15.734], [5.653, -0.239, 16.1], [9.112, 3.834, 19.942], [3.85, 3.909, 19.86], [1.291, 0.262, 15.802], [0.12, 0.357, 18.187], [2.455, 2.156, 16.084], [1.456, 2.13, 18.161], [5.38, 0.424, 18.282], [0.077, 8.576, 10.669], [7.679, 8.831, 16.22]]}, "notes_on_the_results": {"known_limit": "Where our DFT code holds a lanthanide's 4f shell in the core, it uses pslibrary's PAW files with an added f projector. That projector was set by agreement with VASP, so a repeat in VASP isn't wholly independent. "}, "run_times": ["melt and quench of 2 cells with the learned potential PET-MAD, 64 runs (164 atoms): 3,714 to 6,602 s each on 4 vCPUs (AMD EPYC).", "r²SCAN relaxation in our DFT code, 128 runs (164 atoms): 125 to 1,239 s each on 16 vCPUs (AMD EPYC, Intel Xeon).", "HSE06 single point in our DFT code, 4 runs (164 atoms): 522 to 854 s each on 16 vCPUs (AMD EPYC, Intel Xeon)."]}